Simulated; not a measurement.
{"formula": "Sr2ZnH6", "space_group": "P-3m1", "property": "electric field gradients and quadrupole couplings", "method": {"name": "r²SCAN", "program": "dft", "known_error": "In our tests on 74 crystals, 83 quadrupole couplings of various elements lay typically 10% from the measured ones, and within 25% four times in five, though small ones can be far off."}, "notes": ["The gradients are for atoms at rest. Vzz is the tensor's principal value of largest size. A coupling is the size of eQVzz/h, for the isotope's tabulated quadrupole moment Q (Stone, IAEA, INDC(NDS)-0833, 2021).", "Our tests had no ²H.", "The remaining notes are on the crystal's structure and ground state.", "The gap in r²SCAN is typically 20 to 30% too narrow, by our tests."], "structure": {"cell": {"a": 5.273, "c": 4.261}, "sites": [["Sr", "2d", "1/3", "2/3", 0.2571], ["Zn", "1a", 0, 0, 0], ["H", "6i", 0.1692, 0.8308, 0.7687]], "relaxed_in": "r²SCAN", "starting_structure": "a calculated one from the Alexandria database"}, "values": {"sites": {"Sr": {"Vzz_1e21_V_per_m2": -0.68, "asymmetry": 0.0, "isotope": "87Sr", "quadrupole_coupling_size_MHz": 5.03, "highest_NQR_line_MHz": 0.839}, "Zn": {"Vzz_1e21_V_per_m2": 1.37, "asymmetry": 0.0, "Vzz_axis": "along c", "isotope": "67Zn", "quadrupole_coupling_size_MHz": 4.05, "highest_NQR_line_MHz": 1.22}, "H": {"Vzz_1e21_V_per_m2": 0.27, "asymmetry": 0.43, "isotope": "2H", "quadrupole_coupling_size_MHz": 0.018, "highest_NQR_line_MHz": 0.016}}}, "ground_state": {"method": "r²SCAN", "program": "dft", "energy_above_hull_meV_per_atom": 60, "magnetic_order": "none"}, "run_times": {"this_property": ["r²SCAN single point with electric field gradients (9 atoms, 432 k-points): 8 s on 4 vCPUs (Intel Xeon)."]}}